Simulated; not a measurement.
{"defect": "interstitial Zn", "place": "0.4 Å into the amorphous InGa₃Zn₂O₈ from interface 1, amorphous InGa₃Zn₂O₈ under amorphous HfO₂", "stack": "amorphous HfO₂ on amorphous InGa₃Zn₂O₈", "series": ["interstitial Zn in a stack of amorphous HfO₂ on amorphous InGa₃Zn₂O₈, by its depth at interface 1, amorphous InGa₃Zn₂O₈ under amorphous HfO₂"], "model": "The clean cell has 260 atoms and is 11.0 × 11.0 Å in the plane. It repeats 14 Å of amorphous InGa₃Zn₂O₈ and 12 Å of amorphous HfO₂, with no vacuum. The periodic stack has 14 Å of amorphous InGa₃Zn₂O₈ and 12 Å of amorphous HfO₂, with two abrupt interfaces and no hydrogen. Both glasses were melted and quenched together, with walls to keep their cations from mixing, on the learned potential NEP89, and then annealed on the learned potential PET-MAD, while a restraint kept the layers from polarising along the normal. This one was chosen from 8 that r²SCAN relaxed, by their energies, gaps, built-in fields and odd coordinations. It was quenched as InGaZnO₄, and Ga then replaced half of the In, evenly in depth and on the sites with fewer neighbours. r²SCAN aged it by keeping whichever of 601 local disturbances lowered it, and relaxed its atoms and its period at a fixed area. The glass rearranged on that replacement, with atoms moving by up to 2.3 Å, so a site may have other neighbours than in the InGaZnO₄ stack. It is one model of many possible local structures.", "method": "Plane-wave PAW DFT in our DFT code, with waves that fade out about a cutoff of 510 eV and end at 561, the one k-point (¼, ¼, ¼) and 0.01 eV of Gaussian smearing. The meta-GGA r²SCAN and the screened hybrid HSE06 each relaxed all the atoms, at a fixed lattice. The learned potential PET-MAD, which knows no charge, relaxed 84 starts near this site and proposed 26 forms. Rough neutral single points, and then the relaxed states' orbitals, suggested which charges could be stable with the Fermi level between about 0.0 and 4.5 eV on HSE06's scale below. No charge past ±4 was tried, nor past ±2 in a cell that differs from the clean one only by an O atom or an added H. r²SCAN relaxed the likeliest forms, and some that were built by rule, with the charge +2 or +1. In each charge that it held, it also relaxed any new form among the lowest two that another learned potential found from those forms and 32 or more distortions. That search had two rounds, whose starts and forms are counted together, repeats included. The second had more and other distortions, and handed up to twice as many forms to r²SCAN. HSE06 relaxed the lowest of them and further starts, with the charge +2 or +1. Each charge's lowest state was then solved again, in every functional, with a free spin and a search for lower electronic states. A charge counts only if it stays at the defect. Its periodic images are removed by this study's own solution of Komsa and Pasquarello's model, with a Gaussian charge and a fitted dipole between layers of calculated permittivity, lined up at the far atoms. As a check, HSE06 relaxed each state again in a cell of twice the area, without that search. A layer's band edges are calculated apart, in the same functional on a k-mesh, and lined up by the potential at its inner atoms. They are the bulk material's, and lack a thin layer's confinement, though a monolayer's are those of the lone sheet. A crystal's have r²SCAN's shift from spin–orbit coupling, which nothing else has, and a glass's lie in the tails of its bands. No energy has vibrations or temperature.", "known_errors": "Against 10 measured levels of dangling bonds at Si and SiC under SiO₂, HSE06 was 0.58 eV off on average (28% of the gap). That failed our check, as it did no better between like cases than predicting no change. On Si its +1/0 levels were on average 0.31 eV too low (28%), and its 0/−1 levels 0.13 eV too high (12%). On SiC those of a C adatom over a second-layer C, which may not be the measured centre, were 2.01 eV too high (62%). Against 46 measured levels of main-group defects in bulk crystals, placed in the middle of such stacks' channels, HSE06 gave a value for 43, and was 0.13 eV off on average (7% of the gap). That missed our marks, but beat predicting no change between like cases. Against 24 measured levels of transition metals placed likewise, HSE06 was 0.18 eV off on average (13% of the gap). That passed our check. Against 9 measured levels in insulators, which are less surely assigned, HSE06 gave a value for 7, and was 0.54 eV off on average (8% of the insulator's calculated gap), mostly too low. That missed our marks, but beat predicting no change between like cases. Against 36 measured valence offsets at insulators, HSE06 was 0.73 eV off on average (36% of their size), mostly too low. That missed our marks, but beat predicting no change between like cases. HSE06's isotropic hyperfine couplings were a median of 22% from 9 measured ones. That missed our marks, but beat predicting no change between like cases. A 4×4 k-mesh moved r²SCAN's formation energies of seven defects by up to 0.03 eV (about 1%) in a stack on Si that is 12 Å wide, and a Si vacancy's by 0.18 eV (about 5%) in one of 11 Å. The search for forms had one round unless the method says two, and it can miss a lower one, above all in a glass. After one round, a harder search put some charge over 0.1 eV lower in r²SCAN in 18 of 70 random defects, by 0.55 eV on average (19% of those formation energies) and up to 1.3. After two, a third round did so in 8 of 50 others, by 0.47 eV on average (23% of those formation energies) and up to 1.0. A state with fewer than two unpaired electrons had our DFT code's light search for lower electronic states, and its standard one lowered none of 180 such states. In 139 defects, VASP's r²SCAN levels on the same structures differed by 0.02 eV on average (0.8% of the first layer's HSE06 gap).", "notes": ["None of the other charges that were tried gave HSE06 a deep level in that range. This cell can't show a shallow level.", "In HSE06 the valence band of amorphous HfO₂ reaches into the gap of amorphous InGa₃Zn₂O₈, to 0.55 eV, so a level or a Fermi level under that lies in that band."], "conventions": "Edges, levels and orbitals count from each functional's own valence edge of amorphous InGa₃Zn₂O₈, where that layer comes nearest to the defect. A formation energy has the Fermi level there, and exchanges atoms with hcp Zn. A solid element has its r²SCAN structure, a dense k-mesh, and no spin unless it's Cr, Mn, Fe, Co or Ni. A hybrid's energy for a metal is a doubtful zero, as the program often warned there of an unstable state, and its search lowered Co and Ni by 0.1 to 0.3 eV an atom. Atoms keep their numbers in the clean stack. The near atoms' places count from the defect's centre, with z across the layers. Each is at its periodic image nearest that, so a bond may cross the cell's edge. An IAO charge is an atom's charge in our DFT code's intrinsic atomic orbitals.", "band_edges_eV": {"HSE06": {"amorphous InGa₃Zn₂O₈": {"valence": 0.0, "conduction": 2.86}, "amorphous HfO₂": {"valence": 0.55, "conduction": 6.1}}, "HISS": {"amorphous InGa₃Zn₂O₈": {"valence": 0.0, "conduction": 3.81}, "amorphous HfO₂": {"valence": 0.58, "conduction": 6.94}}, "TASK": {"amorphous InGa₃Zn₂O₈": {"valence": 0.0, "conduction": 2.71}, "amorphous HfO₂": {"valence": 0.41, "conduction": 5.73}}, "r²SCAN": {"amorphous InGa₃Zn₂O₈": {"valence": 0.0, "conduction": 1.71}, "amorphous HfO₂": {"valence": 0.44, "conduction": 4.88}}}, "lowest held charges as the Fermi level rises through the gap of amorphous InGa₃Zn₂O₈": {"HSE06": ["+2"], "HISS": ["+2"], "TASK": ["+2"], "r²SCAN": ["+2"]}, "charge_states": [{"charge": "+2", "formation_energy_eV": {"HSE06": -6.82, "HISS": -8.04, "r²SCAN": -5.22}, "in_HSE06": {"net_spin_moment_mu_B": 0, "atoms": [{"atom": "Zn261", "bonds_angstrom": {"O113": 2.034, "O257": 2.073, "O85": 2.074, "O227": 2.179, "O117": 2.263}, "iao_charge": 1.5}, {"atom": "In23", "bonds_angstrom": {"O259": 2.089, "O196": 2.22, "O113": 2.241, "O91": 2.245, "O90": 2.286, "O212": 2.357}, "iao_charge": 1.19, "iao_charge_in_the_clean_stack": 1.18}, {"atom": "O114", "bonds_angstrom": {"Ga33": 1.906, "Zn51": 2.023, "Hf161": 2.104}, "bond_angles_degrees": [92.4, 109.0, 126.2], "iao_charge": -0.92, "iao_charge_in_the_clean_stack": -0.94}, {"atom": "Zn60", "bonds_angstrom": {"O72": 1.953, "O82": 1.978, "O259": 1.997, "O213": 2.159}, "bond_angles_degrees": [79.2, 90.9, 102.3, 105.4, 110.2, 157.9], "iao_charge": 1.51, "iao_charge_in_the_clean_stack": 1.51}, {"atom": "O109", "bonds_angstrom": {"Hf171": 2.063, "Hf170": 2.112, "Hf147": 2.192}, "bond_angles_degrees": [100.6, 121.1, 127.6], "iao_charge": -0.83, "iao_charge_in_the_clean_stack": -0.94}, {"atom": "O64", "bonds_angstrom": {"Hf146": 2.073, "Hf173": 2.199, "Hf159": 2.201}, "bond_angles_degrees": [98.2, 100.7, 146.0], "iao_charge": -0.81, "iao_charge_in_the_clean_stack": -0.82}, {"atom": "Hf180", "bonds_angstrom": {"O199": 2.081, "O139": 2.087, "O87": 2.088, "O239": 2.108, "O246": 2.163, "O92": 2.185}, "iao_charge": 1.6, "iao_charge_in_the_clean_stack": 1.6}, {"atom": "O89", "bonds_angstrom": {"Hf172": 1.939, "Hf147": 1.979}, "bond_angles_degrees": [126.2], "iao_charge": -0.75, "iao_charge_in_the_clean_stack": -0.81}], "new_bonds_angstrom": {"Zn60–O213": 2.16, "O64–Hf173": 2.2, "O85–Zn261": 2.07, "O113–Zn261": 2.03, "O117–Zn261": 2.26, "Hf178–O242": 2.09, "O227–Zn261": 2.18, "O257–Zn261": 2.07}, "broken_bonds_angstrom": {"In23–O114": 2.56, "Zn60–O109": 2.6, "O64–Hf180": 2.88, "O89–Hf173": 3.04, "Hf172–O242": 3.31}, "largest_move_of_a_host_atom_angstrom": {"within 5 Å": 1.1, "beyond": 0.65}, "included_correction_for_periodic_images_eV": 0.14, "near_atoms_angstrom": {"Zn261": [0.0, 0.0, 0.0], "O113": [1.59, -1.23, 0.3], "O257": [-1.45, -1.44, -0.34], "O85": [-0.15, 2.06, 0.13], "O227": [0.35, 0.81, -1.99], "O117": [-0.44, -0.7, 2.11], "Zn57": [1.48, 1.89, 1.55], "Zn51": [-0.73, -2.39, -1.84], "O191": [-2.7, 0.93, -1.37], "Zn41": [-2.13, 2.36, -0.07], "Ga21": [0.23, 2.86, -1.54], "Ga12": [1.83, 0.0, -2.69], "Ga11": [-3.12, -0.66, -0.67], "O237": [2.81, 1.68, 0.15], "Hf174": [-2.05, -1.82, 1.85], "Hf178": [1.42, -1.74, 2.47], "O193": [2.38, 0.09, 2.34], "O196": [1.16, -1.73, -2.84], "O212": [3.25, -0.38, -1.63], "In23": [2.47, -2.57, -1.26], "O114": [0.26, -3.75, -0.72], "Hf146": [-1.59, 3.03, 3.16], "O91": [4.22, -2.09, 0.05], "O213": [0.23, 4.72, -1.01], "Hf161": [-0.54, -4.88, 0.86], "Zn60": [2.17, 4.76, -0.06], "O82": [3.3, 3.85, -1.4], "O72": [1.0, 4.95, 1.49], "O259": [2.96, -4.47, -0.55], "Ga33": [0.54, -4.89, -2.22], "O90": [4.36, -2.64, -2.54], "Hf170": [1.93, -4.87, 2.84], "Hf147": [4.48, -3.89, 0.97], "O239": [-0.38, 3.91, 4.74], "O139": [-1.68, -4.56, 4.44], "O89": [-5.31, -3.16, 2.36], "O64": [-3.0, 4.07, 4.28], "Hf173": [-3.08, -5.11, 3.05], "Hf171": [4.73, 3.82, 2.9], "O109": [3.68, 5.33, 1.97], "Hf159": [-4.14, 2.4, 5.16], "Hf172": [5.19, -2.62, 4.15], "O92": [-0.73, -3.6, 6.59], "Hf180": [-1.15, 5.31, 6.11], "O87": [0.77, 5.1, 6.9], "O246": [-3.01, -4.79, 6.75], "O199": [-1.49, 4.06, 7.74]}}, "change of HSE06's formation energy in a cell of twice the area, eV": -0.13}], "charges_tried_and_not_held": {"HSE06": {"+1": "an electron lay in the stack's own empty states, wholly or in part"}, "r²SCAN": {"+1": "an electron lay in the stack's own empty states, wholly or in part"}}, "agreement_of_the_functionals": {"formation_energies_of_one_sign": "1 of 1"}, "run_times": ["r²SCAN relaxation in our DFT code (260 atoms): 227 s on 16 vCPUs (AMD EPYC).", "search of the defect's forms with the learned potential PET-MAD, 2 runs (261 atoms): 510 to 634 s each on 16 vCPUs (AMD EPYC).", "r²SCAN single point with a search for lower states in our DFT code (260 atoms): 201 s on 32 vCPUs (AMD EPYC).", "r²SCAN rough single points on the proposed forms in our DFT code, 4 runs (261 atoms): 62 to 274 s each on 16 vCPUs (AMD EPYC 9755, Intel Xeon 6975P-C).", "r²SCAN relaxation in our DFT code, 6 runs (260 to 261 atoms): 19 to 29 s each on one H100.", "relaxations with a learned potential, and not DFT, 2 runs (261 atoms): 12 to 23 s each on one shared H100.", "r²SCAN single point with a search for lower states in our DFT code (261 atoms): 22 s on one H100.", "HSE06 relaxation in our DFT code (260 atoms): 405 s on 32 vCPUs (AMD EPYC).", "HSE06 single point with a search for lower states in our DFT code (260 atoms): 1,134 s on 32 vCPUs (AMD EPYC).", "HSE06 relaxation in our DFT code, 3 runs (261 to 521 atoms): 28 to 77 s each on one H100.", "HSE06 single point with a search for lower states in our DFT code (261 atoms): 66 s on one H100.", "HISS single point with a search for lower states in our DFT code (261 atoms): 82 s on one H100.", "HISS single point with a search for lower states in our DFT code (260 atoms): 1,857 s on 32 vCPUs (Intel Xeon).", "TASK single point with a search for lower states in our DFT code (261 atoms): 23 s on one H100.", "TASK single point with a search for lower states in our DFT code (260 atoms): 219 s on 32 vCPUs (AMD EPYC).", "HSE06 relaxation in our DFT code (520 atoms): 54 s on one H200."]}